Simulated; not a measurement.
{"formula": "Sr2Pd4CuSi3", "space_group": "P-4m2", "property": "plasma frequency and Fermi velocity", "method": {"name": "r²SCAN", "program": "The DFT code and BoltzTraP2 26.3.1", "known_error": "In our tests on 28 metals, its plasma frequencies missed the measured ones by 13% in the median and were mostly too high, most of all in the magnets Fe and FeSn, at 1.7 and 2.6 times the measured."}, "notes": ["BoltzTraP2 interpolated the bands from 288 irreducible k-points. The sums over the Fermi surface are at 300 K, without spin–orbit coupling. The plasma frequency is Drude's, unscreened. All electrons are taken to have one mean free path λ, which isn't calculated. Correlations that make electrons heavier are left out."], "structure": {"cell": {"a": 4.316, "c": 9.926}, "sites": [["Sr", "2g", 0, 0.5, 0.2563], ["Pd", "1a", 0, 0, 0], ["Pd", "1b", 0.5, 0.5, 0], ["Pd", "2g", 0, 0.5, 0.631], ["Cu", "1c", 0.5, 0.5, 0.5], ["Si", "1d", 0, 0, 0.5], ["Si", "2g", 0, 0.5, 0.8783]], "relaxed_in": "r²SCAN", "starting_structure": "a calculated one from the Alexandria database"}, "values": {"plasma_frequency_eV": 4.76, "rms_fermi_velocity_1e5_m_per_s": 5.79, "resistivity_times_mean_free_path_1e-16_ohm_m2": 13.0, "lowest_plasma_frequency_eV": 3.46, "highest_plasma_frequency_eV": 5.29, "resistivity_times_mean_free_path_along_best_axis_1e-16_ohm_m2": 10.4, "resistivity_times_mean_free_path_along_worst_axis_1e-16_ohm_m2": 25.4}, "ground_state": {"method": "r²SCAN", "program": "dft", "energy_above_hull_meV_per_atom": 46, "magnetic_order": "none"}, "notes_on_the_results": {"notes": ["The plasma frequency is 5.29 eV in the ab plane and 3.46 along c, with a root mean square of 4.76. On their own k-mesh, these sums have 0.48 states per eV and atom at the Fermi level.", "The resistivity times λ is 10.4 × 10⁻¹⁶ Ω m² in the ab plane and 25.4 along c, with a harmonic mean of 13.0."]}, "run_times": {"this_property": ["r²SCAN single point with band energies (10 atoms, 256 k-points, bands at 50 k-points): 23 s on 4 vCPUs (AMD EPYC).", "r²SCAN single point with band energies, 4 runs (10 atoms, 256 k-points): from 16 s (bands at 126 k-points) to 31 s (bands at 320 k-points) on 16 vCPUs (AMD EPYC), summing to 93 s.", "BoltzTraP2, band interpolation and Boltzmann transport, 3 runs (10 atoms, 7 bands): from 6 s (288 irreducible k-points) to 8 s (126 irreducible k-points) on 4 vCPUs (AMD EPYC), summing to 21 s.", "Together these used 28 vCPU-minutes."]}}